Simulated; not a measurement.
{"series": "A vacancy of N, in a stack of monoclinic ZrO₂(010) between TiN(001) electrodes, by its depth", "what_changes": "its depth", "about": "These values are gathered from the members' own records, and the series may have further members that aren't given here. A pair of members is compared in the methods that have both. The methods disagree on it if two put it in opposite orders, each by more than any stated margin, and it's otherwise too close to tell if one is within that margin. Signs are counted likewise. A percentage is null where the mean size is within the margin. Agreement between methods doesn't show that they're right.", "quantities": [{"quantity": "the formation energy at the electrode's Fermi level, with atoms from their elements, in eV", "methods_and_checks": ["Plane-wave PAW DFT, with waves that fade out about a cutoff of 510 eV and end at 561, a shifted 2×2×1 k-mesh and 0.2 eV of Gaussian smearing, extrapolated to none. The meta-GGA r²SCAN relaxed all the atoms, and so did the screened hybrid HSE06 for a defect that was put over 3.5 Å into the oxide. The other values, with the meta-GGA LAK's and the GGA PBEsol's, are single points on r²SCAN's structures. Each functional's last run had a search for lower electronic states, and a free spin unless a note says otherwise. A hybrid gives the oxide the widest gap of these, and is the least suited to the metal. Against 10 measured barriers for electrons, in stacks with stoichiometric interfaces, HSE06 was 1.34 eV off on average (42% of their size), mostly too low. That failed our check, as it did no better between like cases than predicting no change. Against 8 measured barriers for electrons, in stacks with oxidised interfaces, HSE06 was 0.80 eV off on average (25% of their size), mostly too low. That failed our check, as it did no better between like cases than predicting no change. A defect's shift of the barrier had the measured sign in 9 of 9 cases in HSE06, as a median over sites, though 7 of those medians were under 0.1 eV. No formation energy or size of a shift was checked. The cell is neutral, so any charge on the defect comes from the electrodes, whose Fermi level sets it. Every value is for this cell's 9.2 × 10¹³ defects per cm², with no correction to a lone defect. Inside the oxide that density favours smaller charges, lowers a positive defect's levels and raises a negative one's. No value has vibrations or temperature. The electrode has drawn O outwards, so that the oxide's outer layers are rebuilt and have O vacancies of their own. This stack's scavenging energies on an inner site of N are for the electrode's middle plane. "], "members": [{"member": "4.2 Å inside the electrode from interface 1, where N49 had six Ti", "note": "In LAK, r²SCAN and PBEsol the oxide's inner atoms hold a little charge at the Fermi level, in the tails of the electrode's states or in states of their own.", "HSE06": 2.28, "LAK": 2.63, "r²SCAN": 2.76, "PBEsol": 2.53}, {"member": "in the electrode's outer plane at interface 1, where N116 had five Ti", "note": "In LAK, r²SCAN and PBEsol the oxide's inner atoms hold a little charge at the Fermi level, in the tails of the electrode's states or in states of their own.", "HSE06": 2.57, "LAK": 2.89, "r²SCAN": 2.91, "PBEsol": 2.6}], "agreement": {"margin": 0.05, "all methods": {"on_each_member's_sign": {"agree": 2, "disagree": 0}, "on_each_pair's_order": {"agree": 1, "disagree": 0}}, "LAK against HSE06": {"on_each_member's_sign": {"agree": 2, "disagree": 0}, "on_each_pair's_order": {"agree": 1, "disagree": 0}, "mean_difference": 0.335, "mean_absolute_difference_as_percent_of_the_mean_size": 13.8, "mean_absolute_difference_in_changes_between_members_as_percent_of_their_mean_size": 10.3}, "r²SCAN against HSE06": {"on_each_member's_sign": {"agree": 2, "disagree": 0}, "on_each_pair's_order": {"agree": 1, "disagree": 0}, "mean_difference": 0.41, "mean_absolute_difference_as_percent_of_the_mean_size": 16.9, "mean_absolute_difference_in_changes_between_members_as_percent_of_their_mean_size": 48.3}, "PBEsol against HSE06": {"on_each_member's_sign": {"agree": 2, "disagree": 0}, "on_each_pair's_order": {"agree": 1, "disagree": 0}, "mean_difference": 0.14, "mean_absolute_difference_as_percent_of_the_mean_size": 5.8, "mean_absolute_difference_in_changes_between_members_as_percent_of_their_mean_size": 75.9}}}, {"quantity": "the shift of the electron barrier at the nearer interface, in eV", "methods_and_checks": ["Plane-wave PAW DFT, with waves that fade out about a cutoff of 510 eV and end at 561, a shifted 2×2×1 k-mesh and 0.2 eV of Gaussian smearing, extrapolated to none. The meta-GGA r²SCAN relaxed all the atoms, and so did the screened hybrid HSE06 for a defect that was put over 3.5 Å into the oxide. The other values, with the meta-GGA LAK's and the GGA PBEsol's, are single points on r²SCAN's structures. Each functional's last run had a search for lower electronic states, and a free spin unless a note says otherwise. A hybrid gives the oxide the widest gap of these, and is the least suited to the metal. Against 10 measured barriers for electrons, in stacks with stoichiometric interfaces, HSE06 was 1.34 eV off on average (42% of their size), mostly too low. That failed our check, as it did no better between like cases than predicting no change. Against 8 measured barriers for electrons, in stacks with oxidised interfaces, HSE06 was 0.80 eV off on average (25% of their size), mostly too low. That failed our check, as it did no better between like cases than predicting no change. A defect's shift of the barrier had the measured sign in 9 of 9 cases in HSE06, as a median over sites, though 7 of those medians were under 0.1 eV. No formation energy or size of a shift was checked. The cell is neutral, so any charge on the defect comes from the electrodes, whose Fermi level sets it. Every value is for this cell's 9.2 × 10¹³ defects per cm², with no correction to a lone defect. Inside the oxide that density favours smaller charges, lowers a positive defect's levels and raises a negative one's. No value has vibrations or temperature. The electrode has drawn O outwards, so that the oxide's outer layers are rebuilt and have O vacancies of their own. This stack's scavenging energies on an inner site of N are for the electrode's middle plane. "], "members": [{"member": "4.2 Å inside the electrode from interface 1, where N49 had six Ti", "note": "In LAK, r²SCAN and PBEsol the oxide's inner atoms hold a little charge at the Fermi level, in the tails of the electrode's states or in states of their own.", "HSE06": -0.01, "LAK": -0.01, "r²SCAN": -0.01, "PBEsol": -0.01}, {"member": "in the electrode's outer plane at interface 1, where N116 had five Ti", "note": "In LAK, r²SCAN and PBEsol the oxide's inner atoms hold a little charge at the Fermi level, in the tails of the electrode's states or in states of their own.", "HSE06": -0.09, "LAK": -0.06, "r²SCAN": -0.07, "PBEsol": -0.05}], "agreement": {"margin": 0.02, "all methods": {"on_each_member's_sign": {"agree": 1, "disagree": 0, "too_close_to_tell": 1}, "on_each_pair's_order": {"agree": 1, "disagree": 0}}, "LAK against HSE06": {"on_each_member's_sign": {"agree": 1, "disagree": 0, "too_close_to_tell": 1}, "on_each_pair's_order": {"agree": 1, "disagree": 0}, "mean_difference": 0.015, "mean_absolute_difference_as_percent_of_the_mean_size": 30.0, "mean_absolute_difference_in_changes_between_members_as_percent_of_their_mean_size": 37.5}, "r²SCAN against HSE06": {"on_each_member's_sign": {"agree": 1, "disagree": 0, "too_close_to_tell": 1}, "on_each_pair's_order": {"agree": 1, "disagree": 0}, "mean_difference": 0.01, "mean_absolute_difference_as_percent_of_the_mean_size": 20.0, "mean_absolute_difference_in_changes_between_members_as_percent_of_their_mean_size": 25.0}, "PBEsol against HSE06": {"on_each_member's_sign": {"agree": 1, "disagree": 0, "too_close_to_tell": 1}, "on_each_pair's_order": {"agree": 1, "disagree": 0}, "mean_difference": 0.02, "mean_absolute_difference_as_percent_of_the_mean_size": 40.0, "mean_absolute_difference_in_changes_between_members_as_percent_of_their_mean_size": 50.0}}}]}